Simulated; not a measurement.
{"formula": "K2C3O5N4", "space_group": "P2_1/c", "property": "refractive index and optical absorption", "method": {"name": "r²SCAN by independent particles, moved to HSE06's gap, without excitons, local fields, phonons or spin–orbit coupling", "program": "dft", "known_error": "In our tests on 54 crystals with direct gaps over 1.2 eV, it missed the refractive index measured below the gap by 3% on average, while Abbe numbers were about a quarter too high, and absorption near the edge was often only half the measured."}, "notes": ["Local fields, which are strong in a molecule or a molecular ion, would lower the index most along its bonds, and can halve the birefringence, though they hardly changed a carbonate's.", "The onsets share the error of HSE06's gap. In our tests on 150 semiconductors to which it gave 1 to 4 eV, HSE06 missed the measured gap by 0.3 eV on average, and was up to about 1 eV too narrow in ionic ones.", "Coordinates of k are in the reciprocal axes of the conventional cell.", "The remaining notes are on the crystal's structure and ground state.", "The gap in r²SCAN is typically 20 to 30% too narrow, by our tests."], "values": {"refractive_index_at_long_wavelengths": 1.92, "electronic_permittivity": 3.67, "refractive_index_at_589_nm": 2.16, "refractive_index_at_589_nm_by_polarisation": {"at 29° from c": 1.53, "along b": 2.14, "at 46° from a": 2.64}, "birefringence_at_long_wavelengths": 0.728, "birefringence_at_589_nm": 1.111, "abbe_number": null, "onset_of_direct_absorption_at_1_per_μm_eV": 2.66, "onset_above_band_gap_eV": 0.0, "onset_of_direct_absorption_at_10_per_μm_eV": 2.68, "direct_absorption_at_589_nm_per_μm": 0, "efficiency_of_an_ideal_solar_cell_0.5_μm_thick_by_direct_absorption_percent": 9.4}, "structure": {"cell": {"a": 4.278, "b": 26.117, "c": 6.99, "beta": 107.77}, "sites": [["K", "4e", 0.1266, 0.2058, 0.0202], ["K", "4e", 0.1641, 0.5312, 0.7622], ["C", "4e", 0.0969, 0.1011, 0.4367], ["C", "4e", 0.1955, 0.1519, 0.5133], ["C", "4e", 0.2085, 0.6144, 0.2134], ["O", "4e", 0.2304, 0.0586, 0.489], ["O", "4e", 0.3053, 0.0987, 0.0456], ["O", "4e", 0.3169, 0.6334, 0.7544], ["O", "4e", 0.364, 0.535, 0.3339], ["O", "4e", 0.4891, 0.2108, 0.7363], ["N", "4e", 0.0244, 0.6884, 0.0836], ["N", "4e", 0.2657, 0.6659, 0.2206], ["N", "4e", 0.4307, 0.5819, 0.3392], ["N", "4e", 0.4651, 0.1656, 0.6695]], "relaxed_in": "r²SCAN", "starting_structure": "a measured one from the Crystallography Open Database"}, "ground_state": {"method": "r²SCAN", "program": "dft", "energy_above_hull_meV_per_atom": 609, "magnetic_order": "none"}, "notes_on_the_results": {"notes": ["Every transition is moved up by 0.69 eV, which makes the least direct gap 2.66 eV, as in HSE06. That is also its band gap.", "The transition across r²SCAN's least direct gap, at a point near k = (0.49, 0, −0.42), is weak: its Kane energy 2|p|²/m is 0.92 eV, as a mean over polarisations. Several states lie at each end, and the Kane energy is summed over those at one end. The first transition at that point whose mean Kane energy is 1 eV or more lies 1.18 eV higher. But absorption is strong just above that gap, so the transition across the least direct gap doesn't describe the edge.", "Some polarisation reaches 1 per μm at 2.66 eV, and at 2.82 eV all of them do, a spread of 0.16 eV. The first polarisation lies at 35° from a and the last at 22° from c, 86° apart.", "Up to 10 eV, the mean ε₂, smoothed by 0.1 eV, has 6 peaks, of which the lowest in energy and the most prominent are 5.5 at 3.1 eV, 2.7 at 4.1 eV, 3.5 at 5.5 eV and 1.9 at 8.0 eV.", "The mean index rises by 0.4771 from 656 to 486 nm, for an Abbe number of 2.4, which doesn't count, since the crystal absorbs at or near those wavelengths.", "Sunlight (AM1.5G) offers 4.4 mA/cm² above the band gap of 2.66 eV, of which a film 500 nm thick on a mirror, with no reflection at its front, absorbs 4.3. With only the radiative loss of a perfect absorber with that gap, a film's efficiency would be 9.4%."]}, "run_times": {"this_property": ["HSE06 single point with band energies (56 atoms, 15 k-points, bands at 10 k-points): 39 s on 32 vCPUs (AMD EPYC).", "r²SCAN single point with independent-particle optics (56 atoms, 24 k-points, 12-point k-mesh for the optics, 321 bands, k·p interpolation between the k-points): 47 s on 16 vCPUs (AMD EPYC).", "r²SCAN single point with independent-particle optics (56 atoms, 24 k-points, 1 k-point for the optics, 78 empty bands): 31 s on 16 vCPUs (AMD EPYC).", "Together these used 42 vCPU-minutes."]}}